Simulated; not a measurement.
{"formula": "NbIrSn", "space_group": "F-43m", "property": "Raman spectrum", "method": {"name": "harmonic modes at Γ, from force constants, Born charges and Raman tensors by perturbation theory in r²SCAN, with Placzek's formula for a powder's areas at 532 nm and 300 K, off resonance", "program": "The DFT code, with our own scripts for the modes, their symmetries and their areas", "known_error": "In our tests on 40 insulators, half of 110 measured Raman lines were met within 1.4%, and nine in ten within 7%; the line of largest area was the one that is measured strongest in 8 of 10 crystals (whose spectra we took from memory), and no efficiency was set against a measured one."}, "notes": ["Strongest means of largest area. Widths aren't calculated, and a narrow line may stand taller.", "Stability away from Γ wasn't calculated.", "The values leave out spin–orbit coupling.", "The remaining notes are on the crystal's structure and ground state.", "In an intermetallic compound, boride, carbide or silicide of a transition metal, the gap in r²SCAN can be too wide as well as too narrow."], "caution": "Some of these results are doubtful; see the notes after them.", "structure": {"cell": {"a": 6.202}, "sites": [["Nb", "4a", 0, 0, 0], ["Ir", "4c", 0.25, 0.25, 0.25], ["Sn", "4b", 0.5, 0.5, 0.5]], "relaxed_in": "r²SCAN", "starting_structure": "a calculated one from the Alexandria database"}, "values": {"lines_allowed_by_symmetry": 2, "strongest_line_cm-1": 189, "strongest_line_percent_of_area": 70, "strongest_line_efficiency_1e-9_per_cm_per_sr": 9500, "total_efficiency_1e-9_per_cm_per_sr": 13000, "lines": [{"frequency_cm-1": 189, "symmetry": "T2", "area_percent_of_strongest": 100, "kinetic_energy_and_motion": "Sn 58%, Nb 39%"}, {"frequency_cm-1": 194, "symmetry": "T2", "area_percent_of_strongest": 42, "kinetic_energy_and_motion": "Ir 50%, Nb 38%"}], "optical_modes_by_where_symmetry_allows_them": {"Raman and infrared": "2T2"}, "mean_electronic_permittivity": 19.63}, "ground_state": {"method": "r²SCAN", "program": "dft", "energy_above_hull_meV_per_atom": 0, "magnetic_order": "none"}, "notes_on_the_results": {"notes": ["With a least direct gap of only 1.35 eV in r²SCAN, the Raman strengths are rough, and in our test a gap of 1.2 eV gave ZnO the wrong strongest line. They grow fast as a gap narrows, so any error in the gap shows in them, and a laser of 2.33 eV that is near the real gap, or above it, gives other strengths, by resonance.", "Polar modes are given at their transverse frequencies, with only the Raman area that is scattered within about 15 cm⁻¹ of those. Their longitudinal and oblique waves scatter at other frequencies, up to 239 cm⁻¹, and are left out of the lines, the total and the shares."]}, "run_times": {"this_property": ["r²SCAN DFPT Γ-point phonons, permittivity and Born charges with their ground state (3 atoms, 7×7×7 k-mesh, further k-points of its own for the field's response): 31 s on 4 vCPUs (AMD EPYC).", "r²SCAN DFPT Raman tensors and χ⁽²⁾ with their ground state (3 atoms, 6×6×6 k-mesh, 11×11×11 k-mesh for the density and further k-points of its own for the field's response): 23 s on 16 vCPUs (AMD EPYC).", "Together these used 8.2 vCPU-minutes."]}}